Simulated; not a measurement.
{"formula": "LuCoC2", "space_group": "Amm2", "property": "relaxed structure and ground state", "method": {"name": "r²SCAN+D4", "program": "dft", "in_general": "The crystal is relaxed with density functional theory in a plane-wave PAW code, using r²SCAN+D4, with spin. That is r²SCAN, a meta-GGA functional, with the D4 correction for dispersion forces. DFT starts from a learned potential's guess (PET-MAD or PET-OMat) where that lies near the starting structure, and from the starting structure too where the guess goes far. A few collinear magnetic orders are tried wherever a moment survives, and the relaxation keeps the starting symmetry unless such an order lowers it. All this is at 0 K, for perfectly ordered crystals, without zero-point energy, spin–orbit coupling or a Hubbard U. D4 adds an attraction between pairs of atoms, whose strength goes by their elements, their numbers of neighbours and their estimated charges, and a term for triples. For many elements the pairs' strength can change abruptly with the number of neighbours, which put steps of up to 40 meV per atom in the energies of their measured crystals as we scaled the cells. Such steps turned up with Be, Na, Mg, K, Ca, Cr, Mn, Fe, Co, Ni, Rb, Sr, Tc, Ru, Pd, In, Sn, Cs, Ba, Eu, Re, Os, Tl and Pb, though seldom with some of them. Smaller ones, of up to about 7 meV per atom, also turned up with some of the other elements, most often Mo and W.", "caveats": ["r²SCAN puts the magnetic metals Cr, Fe and Co too low in energy beside many of their compounds, so one that has been made can seem unstable, most of all where that element is among its competing phases. In our tests, the formation energies of CoSb, Co₂P, Zr₂Co, HfCo₂, FeGe, FeSi and Cr₃Si lay about 0.1 to 0.2 eV per atom above measured ones, but those of Pt's alloys with Cr or Fe (CrPt₃, FePt, FePt₃ and Fe₃Pt) lay about as far below."]}, "notes": ["r²SCAN puts the magnetic metals Cr, Fe and Co too low in energy beside many of their compounds, so one that has been made can seem unstable, most of all where that element is among its competing phases. In our tests, the formation energies of CoSb, Co₂P, Zr₂Co, HfCo₂, FeGe, FeSi and Cr₃Si lay about 0.1 to 0.2 eV per atom above measured ones, but those of Pt's alloys with Cr or Fe (CrPt₃, FePt, FePt₃ and Fe₃Pt) lay about as far below.", "The dispersion term of r²SCAN+D4 can change abruptly with an atom's number of neighbours. As we scaled measured crystals' cells, this put steps of up to 9 meV per atom in the energies of some with Co. We didn't check this crystal or its elements' references for such a step. One could make its cell and energy wrong."], "values": {"volume_Å3_per_atom": 11.19, "density_g_per_cm3": 9.57, "formation_energy_eV_per_atom": -0.382, "band_gap_eV": 0.0, "magnetic_order": "none"}, "structure": {"cell": {"a": 3.419, "b": 4.436, "c": 5.9}, "sites": [["Lu", "2a", 0, 0, 0], ["Co", "2b", 0.5, 0, 0.3837], ["C", "4e", 0.5, 0.1551, 0.6931]], "relaxed_in": "r²SCAN+D4", "starting_structure": "a calculated one from the Materials Project", "before_relaxation": {"space_group": "Amm2", "cell": {"a": 3.413, "b": 4.445, "c": 5.909}, "sites": [["Lu", "2a", 0, 0, 0], ["Co", "2b", 0.5, 0, 0.3832], ["C", "4e", 0.5, 0.1548, 0.6931]]}}, "notes_on_the_results": {"notes": ["Relaxed LuCoC₂: space group Amm2, 4 atoms in the primitive cell, 11.19 Å³ per atom, 9.57 g/cm³", "Neighbours: Lu has 8 C (4 at 2.56 and 4 at 2.58 Å) and 6 Co (2 at 2.84 and 4 at 2.88 Å). Co has 4 C (2 at 1.90 and 2 at 1.95 Å) and 6 Lu (2 at 2.84 and 4 at 2.88 Å). C has 1 C at 1.38 Å, 2 Co at 1.90 and 1.95 Å and 4 Lu (2 at 2.56 and 2 at 2.58 Å). The shortest Lu–Lu distance is 3.42 Å and Co–Co 3.42 Å.", "Formation energy: −0.382 eV per atom, from hcp Lu (space group P6_3/mmc, ferromagnetic in r²SCAN+D4, unlike the real metal; the moments lower it by about 25 meV per atom), ferromagnetic fcc Co (space group Fm-3m; r²SCAN+D4 puts this form 26 meV per atom lower than hcp Co) and graphite (space group P6_3/mmc).", "Magnetism: no moments. No lower state came from starting with parallel or opposed spins.", "Band gap (r²SCAN+D4): none, so it is a metal. The density of states at the Fermi level, averaged over about 0.1 eV, is 0.38 per eV per atom."]}, "run_times": {"this_calculation": ["r²SCAN+D4 single point, 11 runs: from 6 s (4 atoms, 640 k-points, light settings) to 15 s (8 atoms, 320 k-points, spin-polarised, light settings) on 4 vCPUs (AMD EPYC), summing to 1.7 min.", "r²SCAN+D4 relaxation (4 atoms, 900 k-points, 4 steps): 9 s on 4 vCPUs (AMD EPYC).", "r²SCAN+D4 relaxation (4 atoms, 4,500 k-points, 5 steps): 15 s on 16 vCPUs (AMD EPYC).", "r²SCAN+D4 single point with band energies (4 atoms, 972 k-points, bands at 726 k-points): 16 s on 4 vCPUs (AMD EPYC).", "Together these used 13 vCPU-minutes."]}}